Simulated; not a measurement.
{"formula": "LaAg6Al2", "space_group": "P4/mmm", "property": "orbital make-up of the electronic states", "method": {"name": "r²SCAN, with Löwdin's projections of the states", "program": "our DFT code", "known_error": "In our tests on 61 crystals, our DFT code and VASP agreed within 0.05 eV on a centre and 1 point on a share nine times in ten, but another choice of orbitals often changes a share by 10 to 60% of itself, and typically moves a centre by 0.1 eV, or by 0.3 for an early metal's d and 0.7 for a metal's p."}, "notes": ["Our DFT code projects the states on free atoms' orbitals, made orthogonal by Löwdin's method, and our own script averages over energy, so counts and shares are approximate.", "A shell's centre is the mean energy of the middle 80% of its filled states, over all its element's atoms, and its marks are the means around their 10% and 90% points. Its count includes its share of the bonds, so a formally empty shell has one too.", "Energies are from the Fermi level, and states are counted down to −12 eV, or −17 for La 5d and Al 3p. A shell may have gaps between its marks, so its centre is a mean and needn't be a level. Weight in a distant band can pull a mark far out, and the centre too.", "Densities of states are of both spins, and are converged to about 5%, except beside narrow peaks and in dips. Those at the Fermi level are averaged over about 0.1 eV, so beside a steep edge they take in its tail.", "The rest of the states lies in shells that aren't named, such as most elements' outer s, or in no orbital, as between the atoms. Most metals' empty p shells aren't projected on, so their neighbours' counts and shares take in part of that weight.", "The d shell of La is wide enough to take in part of the neighbours' states, so its weight in the filled states and at the Fermi level can be too high.", "The f shell of La is empty in the free atom, so its count is mixed in from other states, and its weight in the filled states and at the Fermi level depends much on the projection."], "structure": {"cell": {"a": 4.516, "c": 8.694}, "sites": [["La", "1a", 0, 0, 0], ["Ag", "1b", 0, 0, 0.5], ["Ag", "1d", 0.5, 0.5, 0.5], ["Ag", "4i", 0, 0.5, 0.2998], ["Al", "2h", 0.5, 0.5, 0.1485]], "relaxed_in": "r²SCAN", "starting_structure": "a calculated one from the Alexandria database"}, "values": {"filled_shells": {"La 5d": {"electrons_per_atom": 2.2, "centre_eV": -1.92, "lower_mark_eV": -5.7, "upper_mark_eV": -0.2}, "La 4f": {"electrons_per_atom": 0.1, "centre_eV": -1.65, "lower_mark_eV": -5.2, "upper_mark_eV": -0.2}, "Ag 4d": {"electrons_per_atom": 9.8, "centre_eV": -4.94, "lower_mark_eV": -6.1, "upper_mark_eV": -3.7}, "Al 3p": {"electrons_per_atom": 2.5, "centre_eV": -2.42, "lower_mark_eV": -5.9, "upper_mark_eV": -0.4}}, "states_at_the_fermi_level_per_eV_per_atom": 0.39, "mean_states_per_eV_per_atom_in_ranges_from_the_fermi_level": {"−1.5 to 0 eV": 0.41, "−0.3 to 0 eV": 0.45, "0 to 0.3 eV": 0.35, "0 to 1.5 eV": 0.35}, "shares_at_the_fermi_level_percent": {"Al 3p": 31, "La 5d": 26, "Ag 4d": 8, "La 4f": 2, "the rest": 32}, "states_at_the_fermi_level_per_eV_per_atom_of_its_element": {"La 5d": 0.93, "La 4f": 0.078, "Ag 4d": 0.048, "Al 3p": 0.55}}, "ground_state": {"method": "r²SCAN", "program": "our DFT code", "energy_above_hull_meV_per_atom": 39, "magnetic_order": "none"}, "notes_on_the_results": {"notes": ["Within 1.5 eV of the Fermi level the density of states, per eV and atom and averaged over about 0.1 eV, is highest (0.49) at −0.30 eV. Within 1.5 eV of the Fermi level it is lowest (0.29) at +1.25 eV."]}, "run_times": {"this_property": ["Our DFT code, r²SCAN single point with density of states (9 atoms, 256 k-points, 1,800-point k-mesh for the density of states): 16 s on 16 vCPUs (AMD EPYC)."]}}